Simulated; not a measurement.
{"material": "amorphous SiO₂/largely crystalline HfO₂ with an oxide layer of 75% Ge and 25% Dy", "family": "dipole layers between amorphous silica and largely crystalline hafnia", "design": {"dopant": "Dy", "codopant": "Ge", "share": 75}, "added_cations_1e14_per_cm2": {"Dy": 1.81, "Ge": 5.44}, "method": "Learned potentials made this structure. NEP89 quenched the two films, and PET-MAD relaxed them, and then, with every mass set to 25 u, melted the middle of the stack at 5000 K, held it at 3200 K for 4.5 ps, cooled it to 1400 K in 9 ps and then to 100 K, and relaxed it. r²SCAN in our DFT code at 500 eV (PAW, Γ point, dipole correction) then relaxed it for up to 12 steps, towards 0.12 eV/Å. Atoms tagged 0 stayed where the potentials put them, and those tagged 2 moved as one body. The undoped stacks' and crystalline oxides' values were calculated beforehand in our DFT code, with the same PAW files. A threshold shift is the vacuum step of a blank, which is the same stack with a layer of HfO₂, less this stack's. The learned potential is poor for open 4f shells, so it melted Y in place of Dy, and only the DFT relaxation tells the two apart. There Dy is trivalent, with its 4f electrons held in the core, so their levels are left out of the gap.", "check_against_measurements": "This method missed its check: for six elements, differences between mean shifts were 0.32 V off, where 0.25 was allowed and predicting no change gives 0.44. That supports a large change's direction, and not its size. The other quantities are unchecked. Measured with Dy alone, in other stacks: about −0.25 V from a 1 nm cap, of which an unknown share reached the interface (Van Elshocht et al., Journal of Vacuum Science and Technology B 27, 209, 2009). No measured shift was compared for Ge.", "limits": "There is no silicon channel, gate metal or fixed charge, and the layer was put at the interface by hand. The potentials have no explicit long-range electrostatics. PET-MAD's energies favour large dipoles more than r²SCAN's do, so it probably exaggerates differences between layers. The slab's free faces can set its gap. The melt's height is fixed by an assumed volume for each oxide, which the added thickness mostly repeats.", "note": "This is one small glass. Its step scatters from glass to glass by 0.6 to 1.2 V, depending on the layer, so only the mean of many is a prediction. A state's shares are as our DFT code divides it among the atoms, and another division would give other shares.", "caution": "Some of these results are doubtful; see the notes after them.", "zero_of_the_shifts": "The blank only adds HfO₂ to HfO₂, which should shift nothing, yet its vacuum step lies 0.26 ± 0.05 V from that of the stack with no layer, for an unknown cause. So the zero of these shifts is unsure by about that much, and those from the blank were mostly more negative than the measured ones. This layer's mean shift is negative from the blank and positive from the stack with no layer, so the calculation doesn't show which way it moves a threshold.", "threshold_shift_of_all_cells_V": {"mean": -0.14, "standard_error": 0.072, "cells": 127, "mean_from_the_stack_with_no_layer": 0.128}, "r2SCAN": {"vacuum_step_hafnia_less_silica_eV": -1.534, "slab_gap_eV": 3.969, "highest_filled_state_shares": {"Si": 0.0, "O": 0.94, "Hf": 0.04, "Ge": 0.01, "Dy": 0.0}, "lowest_empty_state_shares": {"Si": 0.0, "O": 0.41, "Hf": 0.56, "Ge": 0.03, "Dy": 0.0}, "threshold_shift_V": 0.129, "largest_force_left_eV_per_angstrom": 0.058, "dopants": {"Dy": {"effective_coordination_number": 3.9, "oxygen_bond_angstrom": 2.181, "share_of_its_oxygens_on_Si": 0.43, "share_of_its_oxygens_on_Hf": 0.29}, "Ge": {"effective_coordination_number": 4.1, "oxygen_bond_angstrom": 1.772, "share_of_its_oxygens_on_Si": 0.5, "share_of_its_oxygens_on_Hf": 0.27}}, "Si_O_Si_bridges": 41, "oxygens_on_one_Si": 14, "O_O_bonds": 0}, "structure_from_the_learned_potentials": {"cell_angstrom": [10.5, 10.5, 29.0], "elements": "Si O Si O O Si Si O Si O O O O Si O Si O O O O Si O Si O O Si Si Si O O O O Si O O Si O O O Si O O O Si O Si O O O O O O O Si Si O O O O O O O Si Si Si O Si O O Si O O O Hf O O O Hf Hf O Hf O O O O O O O O O O Hf O O O Hf O O O Hf O O O O O Hf O O O Hf O Hf O Hf Hf O Hf O O O O O Hf Hf O Hf Hf O O O Hf O Hf Hf O O Hf O O O Hf O Hf Hf O Ge Ge O Dy O O O O Ge O O O Dy Ge O Ge O O Ge O O O", "tags": "00001100011011111111101000011110101011010100110101001100111000000000110012211121221212212221111111212211222122122122121112221111221221122122211111111111111111111111111", "positions_angstrom": [[4.75, 7.036, 8.558], [2.42, 5.132, 5.812], [0.911, 1.338, 6.077], [9.968, 1.146, 5.308], [8.238, 0.945, 12.014], [7.397, 5.686, 9.226], [4.015, 5.354, 6.189], [6.361, 6.863, 8.768], [9.177, 10.267, 5.741], [0.092, 8.669, 9.877], [4.41, 10.405, 11.371], [8.077, 5.046, 7.91], [1.846, 3.899, 12.462], [3.465, 0.737, 10.331], [6.673, 4.416, 9.932], [10.149, 9.198, 16.066], [2.31, 5.34, 10.403], [8.527, 7.154, 12.942], [4.332, 0.92, 9.008], [2.318, 8.071, 9.604], [1.353, 4.777, 9.206], [4.184, 5.686, 7.798], [1.499, 9.123, 10.632], [8.884, 2.545, 8.022], [4.571, 6.675, 5.401], [6.017, 2.934, 6.164], [1.333, 4.062, 6.405], [7.891, 0.337, 10.561], [1.623, 9.002, 12.221], [4.546, 5.51, 14.213], [2.023, 0.054, 10.086], [9.097, 10.41, 7.381], [1.403, 2.808, 11.286], [2.568, 8.235, 5.42], [2.916, 2.165, 11.009], [8.727, 3.839, 7.049], [9.114, 2.264, 13.974], [6.846, 1.28, 9.776], [7.56, 3.459, 5.96], [8.841, 5.979, 11.873], [10.188, 4.301, 6.412], [5.613, 3.051, 12.054], [1.618, 2.688, 5.571], [0.97, 7.788, 8.773], [0.625, 6.151, 8.736], [9.637, 1.349, 12.81], [4.386, 8.223, 7.497], [0.331, 1.787, 11.825], [6.209, 0.022, 7.416], [9.31, 0.585, 9.749], [0.701, 8.116, 7.239], [10.209, 9.089, 5.22], [0.012, 5.757, 11.938], [1.624, 5.47, 11.905], [6.171, 10.5, 5.786], [0.667, 1.459, 7.676], [8.469, 6.319, 10.307], [2.599, 6.481, 12.676], [4.6, 7.81, 10.038], [5.818, 1.536, 5.325], [7.659, 10.104, 5.21], [1.819, 3.884, 7.927], [4.148, 8.184, 5.875], [5.887, 1.155, 8.526], [1.2, 8.951, 5.934], [4.926, 4.071, 5.772], [9.696, 1.158, 8.267], [5.078, 9.391, 5.285], [0.634, 3.559, 10.068], [6.347, 4.356, 11.532], [1.77, 10.483, 5.946], [5.759, 2.565, 7.735], [4.652, 8.04, 19.264], [4.432, 2.481, 23.365], [0.432, 9.485, 21.777], [6.689, 4.331, 20.145], [2.495, 0.845, 13.658], [6.045, 9.543, 19.634], [7.098, 7.731, 22.262], [5.478, 2.029, 14.583], [4.435, 5.98, 23.364], [3.289, 0.732, 23.787], [6.333, 2.97, 18.181], [5.731, 7.73, 23.735], [1.566, 5.938, 17.992], [0.434, 5.983, 21.777], [5.682, 9.484, 21.778], [9.445, 4.149, 19.867], [0.479, 4.231, 23.732], [8.208, 2.481, 21.973], [8.21, 5.982, 21.972], [2.629, 4.151, 18.14], [7.016, 7.773, 20.151], [6.926, 6.163, 18.183], [6.172, 4.499, 16.213], [5.638, 6.199, 19.692], [7.035, 1.169, 16.656], [3.709, 2.752, 19.165], [8.538, 4.232, 23.785], [0.246, 5.862, 19.608], [5.68, 2.483, 21.778], [3.29, 7.732, 23.786], [9.702, 0.41, 19.056], [1.7, 7.59, 20.058], [0.429, 2.48, 21.774], [9.684, 2.48, 23.361], [3.288, 4.232, 23.789], [3.985, 1.084, 16.851], [5.73, 4.23, 23.734], [9.687, 9.48, 23.365], [6.955, 0.814, 20.17], [9.683, 5.98, 23.362], [0.482, 0.732, 23.734], [7.971, 4.273, 18.446], [1.847, 4.232, 22.261], [2.96, 9.482, 21.975], [2.885, 0.884, 18.392], [5.683, 5.981, 21.777], [10.152, 10.412, 13.382], [9.373, 5.795, 17.998], [1.48, 4.204, 20.059], [8.541, 0.733, 23.789], [4.434, 9.482, 23.363], [7.097, 0.732, 22.263], [1.49, 0.712, 20.125], [0.55, 9.335, 19.528], [8.461, 7.619, 18.209], [4.16, 6.882, 16.659], [2.958, 2.482, 21.976], [2.961, 5.98, 21.975], [5.513, 2.264, 19.78], [5.73, 0.733, 23.736], [1.847, 0.731, 22.26], [3.027, 7.412, 18.216], [1.386, 2.412, 18.055], [8.209, 9.482, 21.981], [1.849, 7.732, 22.26], [3.571, 3.765, 16.474], [8.54, 7.729, 23.788], [0.481, 7.733, 23.733], [7.096, 4.232, 22.26], [9.644, 7.716, 19.798], [5.254, 2.603, 16.459], [0.049, 2.365, 19.552], [6.626, 7.073, 15.291], [1.353, 10.067, 13.657], [4.376, 6.494, 12.782], [2.243, 9.408, 18.264], [3.907, 2.518, 13.261], [7.249, 9.495, 13.966], [1.042, 9.213, 15.21], [5.27, 5.602, 11.605], [8.952, 2.469, 18.065], [5.357, 5.947, 15.739], [3.911, 5.553, 19.02], [7.82, 4.737, 12.234], [10.312, 8.658, 17.612], [7.425, 1.001, 14.534], [8.45, 0.707, 17.667], [9.393, 0.146, 16.213], [5.392, 8.91, 11.149], [4.541, 0.407, 19.505], [7.543, 9.538, 18.181], [7.792, 7.937, 14.341], [9.041, 8.046, 15.644], [5.081, 8.106, 12.7], [7.057, 9.413, 10.744]]}, "structure_after_r2SCAN": {"cell_angstrom": [10.5, 10.5, 29.0], "elements": "Si O Si O O Si Si O Si O O O O Si O Si O O O O Si O Si O O Si Si Si O O O O Si O O Si O O O Si O O O Si O Si O O O O O O O Si Si O O O O O O O Si Si Si O Si O O Si O O O Hf O O O Hf Hf O Hf O O O O O O O O O O Hf O O O Hf O O O Hf O O O O O Hf O O O Hf O Hf O Hf Hf O Hf O O O O O Hf Hf O Hf Hf O O O Hf O Hf Hf O O Hf O O O Hf O Hf Hf O Ge Ge O Dy O O O O Ge O O O Dy Ge O Ge O O Ge O O O", "tags": "00001100011011111111101000011110101011010100110101001100111000000000110012211121221212212221111111212211222122122122121112221111221221122122211111111111111111111111111", "positions_angstrom": [[4.75, 7.036, 8.558], [2.42, 5.132, 5.812], [0.911, 1.338, 6.077], [9.968, 1.146, 5.308], [8.331, 0.875, 12.033], [7.399, 5.678, 9.23], [4.015, 5.354, 6.189], [6.361, 6.863, 8.768], [9.177, 10.267, 5.741], [0.135, 8.664, 9.902], [4.473, 10.381, 11.374], [8.077, 5.046, 7.91], [1.933, 3.884, 12.478], [3.516, 0.723, 10.361], [6.691, 4.396, 9.934], [10.445, 8.934, 16.082], [2.419, 5.32, 10.381], [8.705, 7.017, 12.948], [4.345, 0.923, 9.018], [2.359, 8.077, 9.528], [1.407, 4.772, 9.223], [4.184, 5.686, 7.798], [1.574, 9.1, 10.605], [8.884, 2.545, 8.022], [4.571, 6.675, 5.401], [6.017, 2.934, 6.164], [1.333, 4.062, 6.405], [7.923, 0.308, 10.572], [1.772, 8.924, 12.179], [4.616, 5.454, 14.222], [2.074, 0.049, 10.097], [9.097, 10.41, 7.381], [1.498, 2.787, 11.316], [2.568, 8.235, 5.42], [3.005, 2.133, 11.073], [8.727, 3.839, 7.049], [9.264, 2.128, 14.025], [6.861, 1.237, 9.78], [7.56, 3.459, 5.96], [8.957, 5.885, 11.829], [10.188, 4.301, 6.412], [5.633, 3.094, 12.098], [1.618, 2.688, 5.571], [0.97, 7.788, 8.773], [0.658, 6.144, 8.767], [9.754, 1.265, 12.809], [4.386, 8.223, 7.497], [0.42, 1.762, 11.829], [6.209, 0.022, 7.416], [9.33, 0.574, 9.745], [0.701, 8.116, 7.239], [10.209, 9.089, 5.22], [0.126, 5.707, 11.856], [1.737, 5.434, 11.89], [6.171, 10.5, 5.786], [0.667, 1.459, 7.676], [8.502, 6.285, 10.298], [2.712, 6.434, 12.669], [4.609, 7.787, 10.059], [5.818, 1.536, 5.325], [7.659, 10.104, 5.21], [1.819, 3.884, 7.927], [4.148, 8.184, 5.875], [5.887, 1.155, 8.526], [1.2, 8.951, 5.934], [4.926, 4.071, 5.772], [9.696, 1.158, 8.267], [5.078, 9.391, 5.285], [0.73, 3.54, 10.095], [6.448, 4.338, 11.549], [1.77, 10.483, 5.946], [5.759, 2.565, 7.735], [5.088, 7.732, 19.323], [4.885, 2.183, 23.398], [0.884, 9.187, 21.809], [7.149, 4.012, 20.198], [2.613, 0.754, 13.68], [6.46, 9.248, 19.675], [7.551, 7.433, 22.295], [5.706, 1.806, 14.586], [4.887, 5.682, 23.396], [3.742, 0.434, 23.819], [6.723, 2.808, 18.169], [6.184, 7.432, 23.767], [1.981, 5.655, 18.06], [0.887, 5.685, 21.809], [6.135, 9.186, 21.811], [9.907, 3.843, 19.933], [0.932, 3.933, 23.764], [8.661, 2.183, 22.006], [8.663, 5.684, 22.004], [3.036, 3.867, 18.21], [7.467, 7.463, 20.161], [7.345, 5.821, 18.194], [6.365, 4.265, 16.046], [6.075, 5.893, 19.714], [7.366, 0.903, 16.731], [4.16, 2.457, 19.189], [8.991, 3.934, 23.817], [0.684, 5.577, 19.666], [6.132, 2.185, 21.81], [3.743, 7.434, 23.818], [10.105, 0.104, 19.112], [2.132, 7.308, 20.11], [0.882, 2.182, 21.806], [10.136, 2.182, 23.394], [3.74, 3.934, 23.822], [4.328, 0.835, 16.841], [6.182, 3.932, 23.767], [10.139, 9.183, 23.397], [7.392, 0.529, 20.191], [10.136, 5.682, 23.394], [0.935, 0.435, 23.766], [8.444, 3.972, 18.524], [2.3, 3.934, 22.293], [3.413, 9.184, 22.007], [3.316, 0.599, 18.412], [6.135, 5.683, 21.81], [10.296, 10.315, 13.328], [9.802, 5.508, 18.074], [1.938, 3.924, 20.116], [8.993, 0.436, 23.822], [4.887, 9.184, 23.396], [7.55, 0.434, 22.296], [1.914, 0.412, 20.16], [0.958, 9.05, 19.545], [8.858, 7.316, 18.266], [4.486, 6.672, 16.703], [3.41, 2.184, 22.008], [3.414, 5.683, 22.007], [5.984, 2.003, 19.785], [6.183, 0.435, 23.768], [2.299, 0.433, 22.292], [3.429, 7.142, 18.293], [1.796, 2.124, 18.122], [8.662, 9.184, 22.013], [2.301, 7.434, 22.293], [3.851, 3.486, 16.478], [8.992, 7.431, 23.821], [0.934, 7.435, 23.765], [7.549, 3.934, 22.293], [10.084, 7.434, 19.827], [5.574, 2.4, 16.474], [0.476, 2.032, 19.606], [6.879, 6.856, 15.302], [1.493, 9.961, 13.622], [4.478, 6.473, 12.811], [2.647, 9.12, 18.293], [4.055, 2.416, 13.382], [7.465, 9.289, 14.015], [1.251, 8.998, 15.113], [5.525, 5.696, 11.679], [9.351, 2.158, 18.136], [5.588, 5.75, 15.681], [4.348, 5.258, 19.05], [7.972, 4.614, 12.185], [10.688, 8.371, 17.609], [7.647, 0.78, 14.587], [8.804, 0.419, 17.712], [9.748, -0.099, 16.263], [5.427, 8.87, 11.169], [5.003, 0.122, 19.472], [7.938, 9.241, 18.21], [8.033, 7.748, 14.383], [9.301, 7.81, 15.68], [5.09, 8.121, 12.738], [7.088, 9.386, 10.774]]}, "notes_on_the_results": {"known_limit": "Where our DFT code holds a lanthanide's 4f shell in the core, it uses pslibrary's PAW files with an added f projector. That projector was set by agreement with VASP, so a repeat in VASP isn't wholly independent. "}, "run_times": ["melt and quench of 2 cells with the learned potential PET-MAD, 64 runs (167 atoms): 2,056 to 4,812 s each on 4 vCPUs (AMD EPYC, Intel Xeon).", "r²SCAN relaxation in our DFT code, 127 runs (167 atoms): 103 to 2,742 s each on 16 vCPUs (AMD EPYC, Intel Xeon).", "HSE06 single point in our DFT code, 4 runs (167 atoms): 572 to 2,752 s each on 16 vCPUs (AMD EPYC, Intel Xeon)."]}